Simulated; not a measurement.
{"formula": "U3ScSb5", "space_group": "P6_3/mcm", "property": "plasma frequency and Fermi velocity", "method": {"name": "r²SCAN+rVV10", "program": "The DFT code and BoltzTraP2 26.3.1", "known_error": "In our tests on 28 metals, its plasma frequencies missed the measured ones by 13% in the median and were mostly too high, most of all in the magnets Fe and FeSn, at 1.7 and 2.6 times the measured."}, "notes": ["BoltzTraP2 interpolated the bands from 660 irreducible k-points. The sums over the Fermi surface are at 300 K, without spin–orbit coupling. The plasma frequency is Drude's, unscreened. All electrons are taken to have one mean free path λ, which isn't calculated. Correlations that make electrons heavier are left out.", "In reality an actinide's 5f bands are much changed by spin–orbit coupling and by correlation, which are left out, so these figures are only a rough guide wherever those bands reach the Fermi level.", "These are the figures of the magnetic order that is given, and can change much with that order.", "The remaining notes are on the crystal's structure and ground state.", "A partly filled 5f shell has several states in r²SCAN, and a calculation can end in one that is up to 0.1 eV per atom above the lowest, with another gap and another ranking of the magnetic orders. In our tests, r²SCAN's volumes for metals with moments on uranium ran from 4% too small to 7% too large.", "DFT can miss strong correlation in the 5f bands of uranium, so the real states at the Fermi level may be quite different.", "r²SCAN+rVV10 can give a metal moments that are too large, or that the real one lacks, and can choose the wrong order."], "caution": "The crystal's structure or ground state is in some doubt; see the notes after the results.", "structure": {"cell": {"a": 9.294, "c": 6.244}, "sites": [["U", "6g", 0.3865, 0, 0.25], ["Sc", "2b", 0, 0, 0], ["Sb", "4d", "1/3", "2/3", 0], ["Sb", "6g", 0.7334, 0, 0.25]], "relaxed_in": "r²SCAN+rVV10", "starting_structure": "a measured one from the Crystallography Open Database"}, "values": {"plasma_frequency_eV": 2.55, "rms_fermi_velocity_1e5_m_per_s": 3.29, "resistivity_times_mean_free_path_1e-16_ohm_m2": 33.9, "lowest_plasma_frequency_eV": 1.54, "highest_plasma_frequency_eV": 3.85, "resistivity_times_mean_free_path_along_best_axis_1e-16_ohm_m2": 17.2, "resistivity_times_mean_free_path_along_worst_axis_1e-16_ohm_m2": 65.9, "spin_polarisation_of_current_percent": -54}, "ground_state": {"method": "r²SCAN+rVV10", "program": "dft", "energy_above_hull_meV_per_atom": 0, "magnetic_order": "ferromagnetic", "kind_of_order_is_decided_in_this_method": false}, "notes_on_the_results": {"notes": ["The plasma frequency is 1.54 eV in the ab plane and 3.85 along c, with a root mean square of 2.55.", "The resistivity times λ is 65.9 × 10⁻¹⁶ Ω m² in the ab plane and 17.2 along c, with a harmonic mean of 33.9.", "The mean plasma frequency is 1.22 eV for the majority spin and 2.24 eV for the minority spin, which add in squares. In these sums the two spins have 0.46 and 0.14 states per eV and atom, with root-mean-square velocities of 1.79 and 6.05 × 10⁵ m/s. With one relaxation time, the current's spin polarisation is 54%, in favour of the minority spin.", "The remaining notes are on the crystal's structure and ground state.", "The ground state's moments on uranium are the spins alone, without the orbital moments that spin–orbit coupling brings. The real moments on uranium, and their order, may be quite different, and in many such metals they vanish.", "The magnetic order is undecided, since the lowest states are too close to rank with confidence."]}, "run_times": {"this_property": ["r²SCAN+rVV10 single point with band energies, 10 runs (18 atoms, 288 k-points, spin-polarised): from 2.1 min (bands at 48 k-points) to 5.7 min (bands at 264 k-points) on 16 vCPUs (AMD EPYC), summing to 42 min.", "BoltzTraP2, band interpolation and Boltzmann transport, 5 runs (18 atoms): from 7 s (17 bands, 48 irreducible k-points) to 16 s (20 bands, 660 irreducible k-points) on 4 vCPUs (AMD EPYC), summing to 45 s.", "Together these used 11 vCPU-hours."]}}